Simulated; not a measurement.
{"formula": "PaOICl", "space_group": "R3m", "property": "magnetic moments under pressure", "method": {"name": "r²SCAN+rVV10, from cells of slightly less and more volume with the shape and atoms relaxed, at 0 K", "program": "dft", "known_error": "In our tests of r²SCAN on three strongly magnetic metals, the net moment's fall with pressure was within 12% of the measured one in two of them, but three times too small in YFe₂, and in 29 crystals whose d ln m/d ln V was 1 or more, another meta-GGA found no magnetic order in half, and typically differed by a factor of two in the rest."}, "notes": ["Its molecules, chains or layers are only weakly bound to one another, so the modulus, and any slope per GPa, is rough.", "The values leave out spin–orbit coupling.", "The remaining notes are on the crystal's structure and ground state.", "Few compounds of Pa have been made, so a missing competing phase is likelier than usual.", "A partly filled 5f shell has several states in r²SCAN, and a calculation can end in one that is up to 0.1 eV per atom above the lowest, with another gap and another ranking of the magnetic orders.", "r²SCAN+rVV10 can give a metal moments that are too large, or that the real one lacks, and can choose the wrong order."], "caution": "The crystal's structure or ground state is in some doubt; see the notes after the results.", "structure": {"cell": {"a": 3.856, "c": 22.604}, "sites": [["Pa", "3a", 0, 0, 0], ["O", "3a", 0, 0, 0.3336], ["I", "3a", 0, 0, 0.5615], ["Cl", "3a", 0, 0, 0.7536]], "relaxed_in": "r²SCAN+rVV10", "starting_structure": "a calculated one from the Alexandria database"}, "values": {"log_moment_slope_with_log_volume": 0.06, "hydrostatic_bulk_modulus_GPa": 30.9}, "ground_state": {"method": "r²SCAN+rVV10", "program": "dft", "energy_above_hull_meV_per_atom": 18, "magnetic_order": "ferromagnetic", "kind_of_order_is_decided_in_this_method": false}, "notes_on_the_results": {"notes": ["With 2% less and more volume (steps of 0.02 in ln V), and the shape and atoms relaxed, in the same magnetic order, the pressure changes by +0.70 and −0.53 GPa, which is a bulk modulus of 30.9 GPa. Each 1% of volume changes a by 0.09% and c by 0.82%.", "The integral of the spin density's size, which is 0.28 μB per atom, changes by −0.13% when squeezed and by +0.12% when stretched, so d ln m/d ln V is 0.06. The net moment doesn't change.", "The remaining notes are on the crystal's structure and ground state.", "The ground state's moments on protactinium are the spins alone, without the orbital moments that spin–orbit coupling brings. The real moments on protactinium, and their order, may be quite different, or they may vanish.", "The magnetic order is undecided, since the lowest states are too close to rank with confidence.", "r²SCAN puts the filled 5f levels of protactinium too high and the empty ones too low, which can close a gap, and then makes its magnetic order unreliable. Such salts are usually insulators, so the real crystal may well have a gap.", "Spin–orbit coupling takes the ground state's density of states at the Fermi level from 0.05 to 0.10 per eV per atom."]}, "run_times": {"this_property": ["r²SCAN+rVV10 relaxation in a fixed cell, 5 runs (4 atoms, 400 k-points, spin-polarised): from 14 s (1 step) to 63 s (4 steps) on 16 vCPUs (Intel Xeon), summing to 3.3 min."]}}